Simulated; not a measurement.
{"formula": "Na2CO3", "space_group": "C2/m", "property": "quasiparticle band gap", "method": {"name": "G₀W₀ from r²SCAN, without phonons or spin–orbit coupling", "program": "dft", "known_error": "In our tests on 11 crystals to which it gave over 7 eV, G₀W₀ from r²SCAN missed the measured band gap by 0.45 eV on average and by up to 0.9, and was too wide in all five oxides and too narrow in three of four fluorides."}, "notes": ["Excitons absorb light below this gap: by some tens of meV in a covalent semiconductor, by up to several tenths of an eV in an oxide, and by 1 to 4 eV where molecular ions or separate groups, such as NO₂⁻ or VO₄³⁻, hold them.", "The DFT code gives the quasiparticle levels, and our own scripts extrapolate them in plane waves and k-points and interpolate them onto a denser mesh of k-points.", "Coordinates of k are in the reciprocal axes of the conventional cell."], "caution": "Some of these results are doubtful; see the notes after them.", "values": {"band_gap_eV": 8.01, "gap_type": "indirect, but nearly direct", "valence_top_at": "zone-boundary point k = (0, 0, 0.5)", "conduction_bottom_at": "Γ", "least_direct_gap_eV": 8.06, "least_direct_gap_at": "Γ", "numerical_error_eV": 0.12, "quasiparticle_weight_at_valence_top": 0.81, "quasiparticle_weight_at_conduction_bottom": 0.88, "gap_between_the_same_states_in_r²SCAN_eV": 4.84, "gap_between_the_same_states_with_bare_exchange_eV": 14.7}, "structure": {"cell": {"a": 8.813, "b": 5.276, "c": 5.949, "beta": 103.11}, "sites": [["Na", "2a", 0, 0, 0], ["Na", "2c", 0, 0, 0.5], ["Na", "4i", 0.3312, 0, 0.2603], ["C", "4i", 0.3361, 0, 0.7504], ["O", "4i", 0.2125, 0, 0.8312], ["O", "8j", 0.1017, 0.2892, 0.2914]], "relaxed_in": "r²SCAN", "starting_structure": "a calculated one from the Materials Project"}, "ground_state": {"method": "r²SCAN", "program": "dft", "energy_above_hull_meV_per_atom": 0, "band_gap_eV": 4.84, "magnetic_order": "none"}, "notes_on_the_results": {"notes": ["Other k-points, in another valley or along a flat band, lie so near an edge in energy that whether the gap is direct is too close to tell. Taken at face value, the valence band is 0.03 eV lower at a point near k = (0, 0, 0.17) than at the zone-boundary point k = (0, 0, 0.5).", "On 48 k-points, with the screening and the empty bands cut off at 100 eV, G₀W₀'s gap is an unconverged 7.24 eV. Extrapolating the mesh, from 32 and 48 points, changes that by −0.01 eV. Extrapolating the basis, by runs with harder PAW files and cutoffs of up to 260 eV on a coarser mesh, and by a remainder that is fitted to higher cutoffs in small cells, changes it by +0.77 eV. An edge lies between the mesh's points, where the correction is interpolated. The numerical error is about ±0.12 eV, mostly from the basis.", "Leaving out phonons usually makes so wide a gap wider than the real one, but G₀W₀ itself can fall short here, and the two errors then partly cancel: against measured gaps with the phonons' narrowing removed, G₀W₀ from r²SCAN was 0.3 eV too narrow in MgO and 0.9 in LiF."]}, "run_times": {"this_property": ["G₀W₀@r²SCAN quasiparticle energies with their ground state, 5 runs (12 atoms): from 9 s (6 k-points, 346 bands, 100 eV screening cutoff) to 55 s (6 k-points, 1,322 bands, 260 eV screening cutoff) on 4 vCPUs (Intel Xeon), summing to 2.0 min.", "G₀W₀@r²SCAN quasiparticle energies with their ground state (12 atoms, 48 k-points, 346 bands, 100 eV screening cutoff): 7 s on 16 vCPUs (AMD EPYC).", "r²SCAN single point with band energies (12 atoms, 72 k-points, bands at 19 k-points): 9 s on 4 vCPUs (Intel Xeon).", "Together these used 11 vCPU-minutes."]}}